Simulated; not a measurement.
{"formula": "Ba8InGa2", "space_group": "C2/m", "property": "Bader charges", "method": {"name": "r²SCAN, with Bader's analysis of the density", "program": "our DFT code", "known_error": "In our tests on over 100 crystals, our DFT code's and VASP's mean charges of an element differed by 0.01 e in the median, and by about 0.3 e at most, in perchlorates, where our DFT code's match a calculation with all the electrons."}, "notes": ["Sites are numbered by element in the order of the structure's list, and are given only where an element's atoms differ by 0.05 e or more.", "A Bader charge is not an oxidation state: in a salt it's usually smaller, and in an alloy it also counts how the atoms share the space.", "Our own script averages the atoms' charges, and gives any maximum of the density on a bond between two like atoms of a non-metal or metalloid to those atoms.", "Electrons between the atoms, as in an electride, count as an atom's unless the density has a maximum there."], "caution": "The crystal's structure or ground state is in some doubt; see the notes after the results.", "values": {"mean_charges_e": {"Ba": 0.84, "In": -2.34, "Ga": -2.21}, "charges_of_unlike_sites_e": {"Ba1": 0.75, "Ba2": 0.92, "Ba3": 0.83, "Ba4": 0.88}, "mean_basin_volumes_Å3": {"Ba": 38.7, "In": 68.8, "Ga": 56.7}}, "structure": {"cell": {"a": 20.917, "b": 5.961, "c": 8.364, "beta": 109.36}, "sites": [["Ba", "4i", 0.1, 0, 0.4526], ["Ba", "4i", 0.1718, 0, 0.9633], ["Ba", "4i", 0.3015, 0, 0.6893], ["Ba", "4i", 0.466, 0, 0.2116], ["In", "2a", 0, 0, 0], ["Ga", "4i", 0.315, 0, 0.3043]], "relaxed_in": "r²SCAN", "starting_structure": "a calculated one from the Alexandria database"}, "ground_state": {"method": "r²SCAN", "program": "our DFT code", "energy_above_hull_meV_per_atom": 10, "magnetic_order": "ferromagnetic"}, "notes_on_the_results": {"notes": ["The remaining notes are on the crystal's structure and ground state.", "DFT often gives a metal weak moments that the real one lacks, so this one's may not be real."]}, "run_times": {"this_property": ["Our DFT code, r²SCAN single point with Bader charges (11 atoms, 200 k-points, spin-polarised): 2.0 min on 16 vCPUs (AMD EPYC)."]}}